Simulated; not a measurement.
{"formula": "C10H12F6NO2P", "space_group": "P-1", "property": "relaxed structure and formation energy", "method": {"name": "r²SCAN+rVV10", "program": "dft", "known_error": "On molecular and organic crystals with hydrogen in our tests, none with a Hubbard U, it put 14 formation energies 0.1 eV per atom below their measured enthalpies, and made volumes 5% too small, on average. Its competing phases and elements may have used any of our builds. Put on one zero, their energies agreed within 0.13 meV per atom in nine of ten, but about one magnetic run in fifty ended in another state."}, "notes": ["The hull is built from a list of measured and predicted phases of these elements, in the same method. Most of those were relaxed by a learned potential and then loosely by DFT, which in a few left the potential's cell as it was.", "The formation energy leaves out zero-point energy, which matters with so much hydrogen.", "The cohesive energy is relative to free atoms, and not to free molecules.", "An organic compound can lie far above the hull and still keep, since its bonds change only over high barriers.", "The groups are judged by their atoms' distances, and leave out bonds to metals.", "A label such as C1 counts that element's sites, in the structure's order.", "The formation energy is relative to graphite, H₂ molecules, black P (measured enthalpies usually start from red P or else from white P, which lies higher), O₂ molecules, N₂ molecules and F₂ molecules.", "Our list of phases has no other structure of this formula, so none was compared.", "In a crystal of molecules, the gap in r²SCAN+rVV10 was typically 35 to 45% narrower than by G₀W₀ in our tests."], "values": {"formation_energy_eV_per_atom": -0.846, "energy_above_hull_meV_per_atom": 132, "cohesive_energy_eV_per_atom": 4.74, "band_gap_eV": 2.26, "gap_is_direct": false, "least_direct_gap_eV": 2.3, "density_g_per_cm3": 1.84, "volume_Å3_per_atom": 9.13, "magnetic_order": "none", "covalent_groups_of_non_metals_per_formula_unit": {"C10H10NO": 1, "H2O": 1, "PF6": 1}, "dimensions_of_bonding": 0, "is_polar": false, "nearest_neighbours_Å": {"H–O": 0.97, "C–H": 1.08, "C–N": 1.33, "C–O": 1.34, "C–C": 1.37, "P–F": 1.61}, "neighbours": {"C1, C3, C6, C8 and C9": "1 H at 1.08 to 1.09 Å and 2 C at 1.37 to 1.41 Å (C–C–C 119 to 122°)", "C2": "1 N at 1.38 Å and 2 C at 1.43 Å", "C4": "1 O at 1.34 Å and 2 C at 1.39 and 1.43 Å", "C5": "3 C (2 at 1.41 and 1 at 1.43 Å)", "C7": "1 H at 1.08 Å, 1 N at 1.33 Å and 1 C at 1.39 Å (N–C–C 123°)", "C10": "3 H (2 at 1.08 and 1 at 1.09 Å) and 1 N at 1.47 Å", "H1, H2, H5, H6, H8, H9, H10, H11 and H12": "1 C at 1.08 to 1.09 Å", "H3 and H7": "1 O at 0.97 Å, facing 1 F at 1.88 to 1.90 Å (O–H···F 156 to 167°)", "H4": "1 O at 1.00 Å, facing 1 O at 1.62 Å (O–H···O 172°)", "P": "6 F (4 at 1.61, 1 at 1.63 and 1 at 1.64 Å)", "O1": "1 H at 1.00 Å and 1 C at 1.34 Å", "O2": "2 H at 0.97 Å (105° apart)", "N": "3 C (1 at 1.33, 1 at 1.38 and 1 at 1.47 Å)", "F1, F2, F3, F4, F5 and F6": "1 P at 1.61 to 1.64 Å"}, "lowest_mixture_of_other_formulas": [{"formula": "C", "share_of_atoms": 0.281}, {"formula": "(H3O)PF6", "space_group": "P-1", "share_of_atoms": 0.229, "formation_energy_eV_per_atom": -2.203, "structure_is_by_analogy": true}, {"formula": "NH4HF2", "space_group": "Pmna", "share_of_atoms": 0.167, "formation_energy_eV_per_atom": -1.183, "structure_is_from": "the Materials Project"}, {"formula": "CH4", "space_group": "I-43m", "share_of_atoms": 0.156, "formation_energy_eV_per_atom": -0.258, "structure_is_from": "the Materials Project"}, {"formula": "NH4HPO3F", "space_group": "P-1", "share_of_atoms": 0.115, "formation_energy_eV_per_atom": -1.442, "structure_is_from": "the Materials Project"}, {"formula": "(H3O)F", "space_group": "Pnma", "share_of_atoms": 0.052, "formation_energy_eV_per_atom": -1.363, "structure_is_from": "the Materials Project"}], "energy_above_that_mixture_meV_per_atom": 132}, "structure": {"cell": {"a": 6.616, "b": 8.881, "c": 10.527, "alpha": 103.72, "beta": 101.61, "gamma": 93.69}, "sites": [["C", "2i", 0.0059, 0.1049, 0.3621], ["C", "2i", 0.0544, 0.8967, 0.1276], ["C", "2i", 0.0792, 0.3388, 0.0478], ["C", "2i", 0.0698, 0.7897, 0.0063], ["C", "2i", 0.1141, 0.1329, 0.8119], ["C", "2i", 0.1333, 0.0264, 0.6932], ["C", "2i", 0.17, 0.1278, 0.302], ["C", "2i", 0.2411, 0.3679, 0.9866], ["C", "2i", 0.2596, 0.2667, 0.8701], ["C", "2i", 0.385, 0.0621, 0.145], ["H", "2i", -0.0045, 0.1897, 0.4522], ["H", "2i", 0.0688, 0.4189, 0.1408], ["H", "2i", 0.1484, 0.4869, 0.7159], ["H", "2i", 0.2212, 0.7233, 0.8679], ["H", "2i", 0.2598, 0.0508, 0.6467], ["H", "2i", 0.2873, 0.2271, 0.3443], ["H", "2i", 0.2987, 0.5933, 0.6721], ["H", "2i", 0.3515, 0.471, 0.0339], ["H", "2i", 0.3449, 0.0855, 0.047], ["H", "2i", 0.383, 0.2873, 0.8205], ["H", "2i", 0.4724, 0.9623, 0.1387], ["H", "2i", 0.4751, 0.1637, 0.2178], ["P", "2i", 0.3408, 0.683, 0.3905], ["O", "2i", 0.2234, 0.8146, 0.9452], ["O", "2i", 0.2511, 0.5778, 0.7497], ["N", "2i", 0.1954, 0.028, 0.1915], ["F", "2i", 0.0877, 0.6627, 0.3702], ["F", "2i", 0.3144, 0.6624, 0.2315], ["F", "2i", 0.3392, 0.8685, 0.413], ["F", "2i", 0.3376, 0.4975, 0.3698], ["F", "2i", 0.3624, 0.7055, 0.5514], ["F", "2i", 0.4099, 0.297, 0.5873]], "relaxed_in": "r²SCAN+rVV10", "before_relaxation": {"source": "a measured one from the Crystallography Open Database", "space_group": "P-1", "cell": {"a": 6.971, "b": 8.811, "c": 10.752, "alpha": 105.05, "beta": 99.41, "gamma": 94.78}, "sites": [["C", "2i", 0.0151, 0.1153, 0.3669], ["C", "2i", 0.0601, 0.9026, 0.1329], ["C", "2i", 0.0714, 0.3327, 0.0432], ["C", "2i", 0.0739, 0.7937, 0.0123], ["C", "2i", 0.1047, 0.1223, 0.8085], ["C", "2i", 0.1227, 0.0137, 0.6906], ["C", "2i", 0.1762, 0.1344, 0.309], ["C", "2i", 0.2312, 0.358, 0.9839], ["C", "2i", 0.2488, 0.2547, 0.8688], ["C", "2i", 0.3853, 0.0647, 0.1531], ["H", "2i", 0.0031, 0.1902, 0.4453], ["H", "2i", 0.0615, 0.4063, 0.1241], ["H", "2i", 0.146, 0.511, 0.709], ["H", "2i", 0.219, 0.744, 0.887], ["H", "2i", 0.2325, 0.0302, 0.6508], ["H", "2i", 0.2769, 0.2217, 0.3505], ["H", "2i", 0.294, 0.585, 0.685], ["H", "2i", 0.3272, 0.4471, 0.0259], ["H", "2i", 0.3538, 0.0848, 0.0675], ["H", "2i", 0.3569, 0.2707, 0.829], ["H", "2i", 0.4511, 0.9709, 0.1465], ["H", "2i", 0.4635, 0.1545, 0.2172], ["P", "2i", 0.348, 0.6853, 0.3837], ["O", "2i", 0.2272, 0.8162, 0.9536], ["O", "2i", 0.2318, 0.5834, 0.7411], ["N", "2i", 0.1998, 0.0331, 0.1988], ["F", "2i", 0.1131, 0.6572, 0.3611], ["F", "2i", 0.3302, 0.6744, 0.2318], ["F", "2i", 0.3389, 0.8698, 0.4155], ["F", "2i", 0.3537, 0.5005, 0.3507], ["F", "2i", 0.3634, 0.6987, 0.536], ["F", "2i", 0.4188, 0.2865, 0.5942]]}}, "measured": ["Measured at 150 K: a = 6.971 Å, b = 8.811 Å, c = 10.752 Å, α = 105.05°, β = 99.41° and γ = 94.78° (Goodwin et al., Organic & biomolecular chemistry, 2021; COD 7157938). The relaxed volume is 6.3% smaller. In the measured cell, the relaxed fractional coordinates put every atom within 0.27 Å of its measured place."], "notes_on_the_results": {"notes": ["DFT reaches this structure both by itself and after a learned potential has taken the relaxation's first steps. No distortion of lower symmetry was looked for, except any that an order of spins or orbitals brings, so the crystal may be unstable against one.", "Its volume ends 6% smaller than in the measured structure from which it began. The calculation leaves out thermal and zero-point expansion.", "The strongest bonds, judged by their lengths, form separate C₁₀H₁₀ON, PF₆ and H₂O groups, and the shortest contact between those is H–O at 1.62 Å. Between atoms other than H it is O–O at 2.62 Å.", "No moments survive from a start with parallel spins.", "The band gap is indirect, from the zone-boundary point k = (0, 0, 0.5) to the zone-boundary point k = (0, 0.5, 0). The least direct gap lies at a point near k = (0, 0.43, 0.26). Here k is in the reciprocal axes of the conventional cell."]}, "run_times": {"relaxation_and_ground_state": ["The learned potential PET-MAD, first guess at the structure, which DFT may not use (64 atoms): 30 s on 4 vCPUs (Intel Xeon).", "r²SCAN+rVV10 single point, 2 runs (64 atoms, 16 k-points, spin-polarised): 13 to 18 s each on 16 vCPUs (AMD EPYC).", "r²SCAN+rVV10 relaxation, 5 runs (64 atoms): from 10 s (12 k-points, 2 steps) to 53 s (16 k-points, 14 steps) on 16 vCPUs (AMD EPYC), summing to 2.2 min.", "r²SCAN+rVV10 single point with band energies, 3 runs (64 atoms, 16 k-points): from 16 s (bands at 30 k-points) to 27 s (bands at 82 k-points) on 16 vCPUs, summing to 61 s.", "Together these used 62 vCPU-minutes."]}}